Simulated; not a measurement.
{"formula": "InP", "space_group": "P6_3mc", "property": "phonon-limited carrier mobility", "of": {"carriers": "electrons"}, "method": {"name": "Iterated Boltzmann equation with all phonons and electron–phonon matrix elements in PBEsol at the structure given, dipoles and quadrupoles included, on bands that our own script fitted to HSE06's, with spin–orbit coupling in the bands but not in the permittivities", "program": "ABINIT 10.8.3, and our DFT code for HSE06's bands", "known_error": "It leaves out defects, dopants and two-phonon scattering, and in our tests on ten mobilities it gave 0.7 to 3.2 times the measured value, and typically 1.7 times."}, "notes": ["The conductivity mass is the harmonic mean over three axes.", "Values without an axis are means over directions.", "The acoustic phonons' share is that of the resistivity's mean over directions, on the coarser mesh of wavevectors.", "The remaining notes are on the crystal's structure and ground state.", "The gap in r²SCAN+rVV10 is typically 20 to 30% too narrow, by our tests."], "caution": "Some of these results are doubtful; see the notes after them.", "structure": {"cell": {"a": 4.154, "c": 6.821}, "sites": [["In", "2b", "1/3", "2/3", 0], ["P", "2b", "1/3", "2/3", 0.3744]], "relaxed_in": "r²SCAN+rVV10", "starting_structure": "a calculated one from the Open Quantum Materials Database"}, "values": {"drift_mobility_300K_cm2_per_V_s": 4300, "drift_mobility_by_axis_300K_cm2_per_V_s": {"a": 4200, "c": 4500}, "weighted_mobility_300K_cm2_per_V_s": 120, "diffusion_coefficient_300K_cm2_per_s": 110, "momentum_relaxation_time_300K_fs": 250, "acoustic_branches_share_of_resistance_to_nearest_5_percent": 0, "conductivity_mass_300K_in_electron_masses": 0.1, "conductivity_mass_by_axis_300K_in_electron_masses": {"a": 0.11, "c": 0.09}, "density_of_states_mass_of_all_valleys_300K_in_electron_masses": 0.094, "effective_density_of_states_300K_1e19_per_cm3": 0.073, "modelled_seebeck_coefficient_at_1e18_per_cm3_300K_microvolt_per_K": -160, "modelled_highest_power_factor_300K_microwatt_per_cm_K2": 15, "electronic_permittivity": 9.3, "static_permittivity": 12.0, "highest_phonon_energy_meV": 42}, "ground_state": {"method": "r²SCAN+rVV10", "program": "our DFT code", "energy_above_hull_meV_per_atom": 0, "magnetic_order": "none"}, "notes_on_the_results": {"notes": ["The electrons lie in one valley at Γ.", "The permittivities are PBEsol's, with its gap widened by 0.88 eV, as much as HSE06 widens it between PBEsol's edges. 1/ε∞ − 1/ε₀, together with the polar phonons' energy, sets how strongly those of long wavelength scatter. At shorter wavelengths the scattering keeps more of PBEsol's own screening.", "The Seebeck coefficient and the power factor are from a model with these carriers alone, in which the conductivity is a power of the energy, fitted to the Boltzmann equation's solution. The power factor is the highest within the doping that the model covers, at about 9 × 10¹⁷ per cm³. The model leaves out scattering by dopants, screening by their carriers, and phonon drag. In our tests on 19 samples of seven crystals, within the doping that it covers, it gave 0.3 to 1.4 times the measured Seebeck coefficients, and typically 0.8 times. It gave 1.2 to 6 times four measured power factors.", "With PBEsol's own bands (conductivity mass 0.063 mₑ) and electronic permittivity (11.5), the mobility would be about 2.8 times as high. With a third as many wavevectors for the carriers, the mobility changes by under 2%. That is for the mean. The coarser mesh gives 4,400 in every direction.", "PBEsol's direct gap at the edge is only 0.58 eV, so it mixes the valence and conduction states too much, which tends to make the mobility too high."]}, "run_times": {"this_property": ["ABINIT, PBEsol search for band valleys with its ground state (4 atoms, bands with spin–orbit coupling): 4.0 min on 32 vCPUs (AMD EPYC).", "ABINIT, PBEsol DFPT electron–phonon coupling with its ground state and iterative Boltzmann mobilities (4 atoms, 48-point q-mesh, k-meshes up to 140×140×80 near the band edge, bands with spin–orbit coupling): 33 min on 60 vCPUs (Intel Xeon)."]}}